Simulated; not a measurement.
{"series": "The resistance of grain boundaries in TaC (rock salt): the misorientation of the (310) twin, on other planes through [001]", "what_changes": "the plane's inclination to (310). A member keeps its usual name, which may be another description of the same boundary.", "about": "These values are gathered from the members' own records, and the series may have further members that aren't given here. A pair of members is compared in the methods that have both. The methods disagree on it if two put it in opposite orders, each by more than any stated margin, and it's otherwise too close to tell if one is within that margin. Signs are counted likewise. A percentage is null where the mean size is within the margin. Agreement between methods doesn't show that they're right.", "quantities": [{"quantity": "the specific resistance at 300 K, in fΩ m²", "methods_and_checks": ["Landauer transmission from plane-wave DFT, in r²SCAN, PBEsol, LAK (the meta-GGA of Lebeda, Aschebrock and Kümmel) and PBEsol+SOC (with spin–orbit coupling), across one flat, ordered boundary that r²SCAN relaxed from potentials' proposals. The resistance leaves out the perfect crystals' ballistic one. We found no usable measurement of the resistance of a boundary or fault in such a compound. On elemental metals' clean boundaries this method missed its lab check, as in earlier studies, since real polycrystals resisted up to several times as much."], "members": [{"member": "Σ5 (310)[001] symmetric tilt boundary, at 0.0°", "note": "In the transmission's longer slab r²SCAN leaves a force of 0.34 eV/Å on a relaxed atom.", "r²SCAN": 3.62, "PBEsol": 3.41, "LAK": 3.67, "PBEsol+SOC": 3.58}, {"member": "Σ5 (210)[001] symmetric tilt boundary, at 45.0°", "note": "In the transmission's longer slab r²SCAN leaves a force of 0.32 eV/Å on a relaxed atom.", "r²SCAN": 2.25, "PBEsol": 2.2, "LAK": 2.32, "PBEsol+SOC": 2.29}], "agreement": {"margin": 0.02, "all methods": {"on_each_member's_sign": {"agree": 2, "disagree": 0}, "on_each_pair's_order": {"agree": 1, "disagree": 0}}, "PBEsol against r²SCAN": {"on_each_member's_sign": {"agree": 2, "disagree": 0}, "on_each_pair's_order": {"agree": 1, "disagree": 0}, "mean_difference": -0.13, "mean_absolute_difference_as_percent_of_the_mean_size": 4.4, "mean_absolute_difference_in_changes_between_members_as_percent_of_their_mean_size": 11.7}, "LAK against r²SCAN": {"on_each_member's_sign": {"agree": 2, "disagree": 0}, "on_each_pair's_order": {"agree": 1, "disagree": 0}, "mean_difference": 0.06, "mean_absolute_difference_as_percent_of_the_mean_size": 2.0, "mean_absolute_difference_in_changes_between_members_as_percent_of_their_mean_size": 1.5}, "PBEsol+SOC against r²SCAN": {"on_each_member's_sign": {"agree": 2, "disagree": 0}, "on_each_pair's_order": {"agree": 1, "disagree": 0}, "mean_difference": 0.0, "mean_absolute_difference_as_percent_of_the_mean_size": 1.4, "mean_absolute_difference_in_changes_between_members_as_percent_of_their_mean_size": 5.8}}}]}